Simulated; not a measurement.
{"formula": "CdInAsS", "space_group": "R3m", "property": "vacancy", "of": {"defect": "S vacancy", "charge": 0}, "method": {"name": "r²SCAN+rVV10 supercell, relaxed in a fixed cell", "program": "dft", "known_error": "In 25 pure metals the vacancy's energy was 0.3 eV from the measured one on average and up to 1.1 eV off, and five vacancies other than O's in compounds with a gap were 0.2 to 1.1 eV too low; no alloy or metallic compound was checked, and of magnetic compounds only two oxides, whose O vacancies were 0.3 and 0.9 eV too high."}, "notes": ["It is in a supercell of 64 atoms that repeats every 11.9 Å.", "In the compound the chemical potential of S is at most its element's, and wherever it is lower, the vacancy costs less by as much.", "Only the neutral defect was calculated, though in a crystal with a gap a charged one may cost less."], "caution": "The crystal's structure or ground state is in some doubt; see the notes after the results.", "structure": {"cell": {"a": 4.232, "c": 20.628}, "sites": [["Cd", "3a", 0, 0, 0], ["In", "3a", 0, 0, 0.4981], ["As", "3a", 0, 0, 0.8733], ["S", "3a", 0, 0, 0.3753]], "relaxed_in": "r²SCAN+rVV10", "starting_structure": "a calculated one, made by putting other elements into a structure from the Materials Project or the Crystallography Open Database and relaxing it with the learned potential PET-OMat"}, "values": {"formation_energy_with_its_atom_put_in_its_element_eV": 3.11, "the_same_with_no_atom_moved_eV": 3.69, "element_as": "orthorhombic S₈ (space group Fddd)", "change_of_net_moment_muB": 0.0}, "ground_state": {"method": "r²SCAN+rVV10", "program": "dft", "energy_above_hull_meV_per_atom": 20, "magnetic_order": "none"}, "notes_on_the_results": {"notes": ["Relaxing moves the nearest atoms: 1 In by 0.83 Å inwards; 3 Cd by under 0.01 Å. The distances that shorten by 0.4 Å or more, to under 3.6 Å, are 3 Cd–In from 4.19 to 3.52 Å.", "The crystal's gap in r²SCAN+rVV10 is 0.53 eV, and the vacancy leaves no level deep in it, and no free electrons or holes. Its filled levels lie in the valence band or near it, so any electrons that it frees lie that low, which doesn't rule out a deep donor.", "A learned potential (PET-OMat) gave DFT its first guess, and found no other low minimum by pushing the atoms around this vacancy. From the undistorted crystal, DFT reached the same energy.", "The remaining notes are on the crystal's structure and ground state.", "At its size, the gap in r²SCAN+rVV10 is typically 20 to 40% too narrow, by our tests, and can be under half the real one."]}, "run_times": {"this_property": ["The learned potential PET-OMat, relaxations of a supercell with a vacancy (63 atoms, 1 defect position): 48 s on 16 vCPUs (AMD EPYC).", "r²SCAN+rVV10 relaxation in a fixed cell, 3 runs (2×2×2 k-mesh): from 87 s (64 atoms, 5 steps) to 5.3 min (63 atoms, 9 steps) on 4 vCPUs, summing to 8.9 min.", "r²SCAN+rVV10 single point, 7 runs: from 6 s (4 atoms, 128 k-points) to 2.8 min (63 atoms, 32 k-points) on 4 vCPUs (Intel Xeon 6975P-C), summing to 9.4 min.", "r²SCAN+rVV10 single point (63 atoms, 2×2×2 k-mesh, spin-polarised): 4 s on one H100 GPU.", "Together these used 86 vCPU-minutes and 4 s of an H100.", "Its runs, timed or not, include those on the perfect crystal, but not any shared ones behind its element's energy."]}}